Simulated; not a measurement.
{"property": "capture of carriers at a defect's level", "host": "wurtzite AlN", "formula": "AlN", "space_group": "P6_3mc", "defect": "Hf on a site of Al next to Si on a site of Al", "symbol": "Hf_Al–Si_Al", "level": "(+2/+1)", "series": ["Capture at the levels of Hf_Al–Si_Al in wurtzite AlN", "Capture at the (+2/+1) level of Hf_Al in wurtzite AlN, alone and with a neighbouring defect", "Capture at the (+2/+1) level of Si_Al in wurtzite AlN, alone and with a neighbouring defect"], "method": "Every value is calculated by DFT, and not measured, in our plane-wave PAW DFT code. Each is under its method's name: the screened hybrid HSE06; DD-r²SCAN, which is r²SCAN with a share of 1/ε∞ = 0.236 of unscreened exact exchange; the middle-range hybrid HISS; or plain r²SCAN, whose gap is too narrow. The cell has 160 sites, on r²SCAN's lattice, with one mean-value k-point and smooth cutoffs centred on 480 eV (HSE06 and HISS) and 510 eV (DD-r²SCAN and r²SCAN). Each charge's start came from a search of many sites, shapes and spins in r²SCAN and HSE06, on an earlier build. HSE06 relaxed those starts. To find two states that a downhill path joins, one charge's structure is then given the other charge and relaxed. Each method relaxed both states at those spins, and followed each along the line through the minima, with closed shells kept unpolarised. Lower electronic states were searched for at both minima's structures, and not at the other points. The points take a looser SCF tolerance than the default, which moved a test's energy by under 0.2 meV. Where the carrier leaves its orbital on the defect, the difference of the two curves is extended as a straight line. Levels have Kumagai and Oba's correction (Phys. Rev. B 89, 195205), and count from that method's own band edges. The ions beyond the cell are added, as a second vibration that a point charge displaces, to the relaxation energies, Huang–Rhys factors, light, barriers and cross-sections. Cross-sections follow Alkauskas, Yan and Van de Walle (Phys. Rev. B 90, 075202), on each method's anharmonic curves. All take HSE06's electron–phonon coupling with the bands within 26 meV of the edge, uncorrected for the cell's charge, and a point charge's Sommerfeld factor at HSE06's harmonic mean mass. That analysis is by our own code. There is no spin–orbit coupling, dispersion term, vibrational entropy or narrowing of the gap by vibrations.", "lab_check": {"result": "This kind missed most of the marks that were set before it was compared with measurements. Only its levels passed. The figures are HSE06's, mostly for Si, Ge and GaN, and no gate oxide or silicon nitride was checked.", "levels": "Passed in HSE06 and DD-r²SCAN, and missed in the other two. 55 of 57 were found, and missed by 0.13 eV on average (10% of the gap), and by up to 0.67. DD-r²SCAN's missed by 0.13, HISS's by 0.18 and r²SCAN's by 0.28. Differences within a host missed by 0.14 eV, which is 90% of their mean size, though those over 0.2 eV had the right sign in 93% of pairs. The only three in oxides (Ga₂O₃ and ZnO) were all about 0.4 eV too shallow (34 to 71% of their depth). HSE06's gaps of GaN and AlN are 8% too narrow, and the other hybrids' 5 to 16% too wide. Oxides' gaps may be further off.", "relaxation_energies": "Missed. 20 were too large by 0.17 eV on average (53% of the measured mean), as an offset and not a factor, and the other hybrids' were larger still. In GaN about 0.07 eV of that comes from how the measured ones are defined. Changes within a host were good to 28%, and those over 0.1 eV had the right sign in 96% of pairs. Ten phonon energies were 37% too low, largely as they leave out the ions beyond the cell.", "light": "Missed. All 16 energies were too low, by 0.45 eV on average (17%; DD-r²SCAN's missed by 12% and HISS's by 11%) and by up to 1.3 in ZnO, though changes over 0.2 eV within a host all had the right sign. Ten widths in GaN were within 11% on average, but their order was unreliable.", "cross_sections": "Missed badly. 30 of 44 got a value. The 16 that release under three times their relaxation energy were off by a median factor of 10, and by up to 10⁵. The other 14 were off by a median factor of about 6,000, and by up to 10¹⁰ or more, nearly all too low, as were all 7 at attractive centres.", "barriers": "Missed. The cross-sections' own had a value for only 11, which missed by 0.02 eV on average, or as much as their size. Of the 16 classical barriers on the curves, 8 were under 0.1 eV, and the rest were 0.12 to 2.3 eV. So a high barrier or a small cross-section here doesn't show that the real capture is slow."}, "known_error": "A random sample, of 69 levels of 25 defects, was repeated in HSE06 in a cell about twice as large, at one k-point. In gaps over 2 eV the levels moved by 0.3% of the gap on average, the relaxation energies by 1.5% of their mean and the barriers by 5% of theirs. In narrower gaps those were 1.3%, 7% and 27%, the last mostly in a few cases. Cross-sections typically moved under twofold, but at worst by over 10⁵ (in Ge). By the later, fuller set of those repeats, about one in nine distances between the minima, and one in seven Huang–Rhys factors, moved by 10% or more. Searching 26 crossings in all coordinates changed their barriers by about 20% of their mean, and lowered 5 by over 0.1 eV. In a small cell, VASP's HSE06 repeated 172 sums of the two relaxation energies to 0.3% of their mean in the wider gaps, and to 0.5% in the narrower. In one more it ended in another electronic state, and was 55% higher. A barrier that rests on an extended curve is rough. Searching 61 defects again, with three times the random moves, found a lower state at 7 of their 183 stable charges (4%).", "definitions": "Q is the mass-weighted distance along the straight line from the higher charge's minimum (x = 0) to the lower's (x = 1). A charge's relaxation energy is its energy at the other's structure above its own minimum. Its phonon energy is from the cell's curvature along Q about that minimum, and its Huang–Rhys factor counts the phonons in its relaxation. A barrier on the curves is the least classical energy at which the two states meet, with the carrier at its band's edge. Tunnelling or a crossing off the line can make a real activation energy far lower, and a repulsive centre's field adds to it. Marcus's is (released − λ)²/4λ, for the mean relaxation energy λ, where the two are within twofold. A capture is inverted if it releases more than the final charge's relaxation energy. Light's energies are vertical ones, between the level and that band's edge. They're given where they lie in the gap and both charges keep the carrier on the defect, and don't show that it glows. A width is at half height, for a Gaussian. It takes one vibration along the line for all those in the cell, and so is narrower than they would give wherever soft and stiff ones both take part. A cross-section is for direct capture by many phonons alone, into one final structure, and is the coefficient over √(3kT/m), with the density-of-states mass. It leaves out capture through excited or hydrogen-like states, other vibrations, Auger capture and light, so a real one can be far larger. The carrier is taken to be in its band, though many oxides trap holes by themselves. A host's atom between the sites, with an empty site beside it, has sometimes just swung aside by about 1 Å, with its bonds whole. A small v is a vacancy.", "notes_with_values_in_HSE06_unless_they_name_another_method": ["Some of these results are doubtful; see the notes after them."], "band_gap_eV": {"HSE06": 5.59, "DD-r²SCAN": 6.65, "HISS": 6.62, "r²SCAN": 4.91}, "level_above_valence_band_eV": {"HSE06": 4.32, "DD-r²SCAN": 4.85, "HISS": 4.86, "r²SCAN": 3.76}, "distance_between_the_minima_u½Å": {"HSE06": 2.08, "DD-r²SCAN": 2.12, "HISS": 2.06, "r²SCAN": 2.1}, "longest_move_of_an_atom_Å": {"HSE06": 0.13, "DD-r²SCAN": 0.13, "HISS": 0.13, "r²SCAN": 0.13}, "part_of_each_relaxation_energy_from_ions_beyond_the_cell_eV": 0.2, "states": [{"charge": 2, "net_spin_μB": 0, "structure_in_HSE06": "One Hf lies on a 4-fold site of Al, with 5 N at 2.01 to 2.88 Å. One Si lies on a 4-fold site of Al, with 4 N at 1.75 to 1.78 Å. Those two atoms are 3.18 Å apart.", "relaxation_energy_eV": {"HSE06": 0.8, "DD-r²SCAN": 0.88, "HISS": 0.83, "r²SCAN": 0.85}, "phonon_energy_meV": {"HSE06": 34, "DD-r²SCAN": 36, "HISS": 36, "r²SCAN": 35}, "Huang_Rhys_factor": {"HSE06": 19.0, "DD-r²SCAN": 21.0, "HISS": 19.0, "r²SCAN": 20.0}}, {"charge": 1, "net_spin_μB": 1, "structure_in_HSE06": "One Hf lies on a 4-fold site of Al, with 5 N at 2.02 to 2.76 Å. One Si lies on a 4-fold site of Al, with 4 N at 1.73 to 1.78 Å. Those two atoms are 3.25 Å apart.", "relaxation_energy_eV": {"HSE06": 0.71, "DD-r²SCAN": 0.78, "HISS": 0.78, "r²SCAN": 0.72}, "phonon_energy_meV": {"HSE06": 32, "DD-r²SCAN": 34, "HISS": 34, "r²SCAN": 34}, "Huang_Rhys_factor": {"HSE06": 17.0, "DD-r²SCAN": 19.0, "HISS": 19.0, "r²SCAN": 17.0}}], "electron_capture": {"reaction": "Hf_Al–Si_Al(+2) + e⁻ → Hf_Al–Si_Al(+1)", "centre": "attractive", "energy_released_eV": {"HSE06": 1.27, "DD-r²SCAN": 1.8, "HISS": 1.76, "r²SCAN": 1.14}, "barrier_rests_on_an_extended_curve_in": "HSE06, DD-r²SCAN, HISS and r²SCAN", "barrier_on_the_curves_eV": {"r²SCAN": 0.08}, "Marcus's_barrier_eV": {"HSE06": 0.09, "DD-r²SCAN": 0.28, "HISS": 0.28, "r²SCAN": 0.04}, "emitted_light_eV": {"HSE06": 0.56, "DD-r²SCAN": 1.01, "HISS": 0.98, "r²SCAN": 0.42}, "its_width_at_0_K_eV": {"HSE06": 0.44, "DD-r²SCAN": 0.46, "HISS": 0.47}, "absorbed_light_that_frees_the_carrier_eV": {"HSE06": 2.07, "DD-r²SCAN": 2.67, "HISS": 2.59, "r²SCAN": 2.0}, "doubts_on_the_cross_section": "With the coupling at Hf_Al–Si_Al(+2) instead, HSE06 gives 1.3e-14 cm². An attractive centre often captures much faster through its hydrogen-like states.", "direct_multiphonon_cross_section_at_300_K_cm²": {"HSE06": 4.2e-16, "DD-r²SCAN": 4.6e-18, "HISS": 7.8e-18, "r²SCAN": 1.3e-15}, "its_range_among_the_hybrids_in_decades": 2.0, "in_HSE06": {"coupling_eV_per_u½Å": 0.007, "coupling_taken_at": "Hf_Al–Si_Al(+1)", "Sommerfeld_factor_at_300_K": 22.0, "coefficient_at_300_K_cm³_per_s": 9e-09, "cross_section_cm²": {"150 K": 5.6e-16, "450 K": 4.3e-16}, "its_activation_energy_near_300_K_eV": 0.0}}, "hole_capture": {"reaction": "Hf_Al–Si_Al(+1) + h⁺ → Hf_Al–Si_Al(+2)", "centre": "repulsive", "energy_released_eV": {"HSE06": 4.32, "DD-r²SCAN": 4.85, "HISS": 4.86, "r²SCAN": 3.76}, "barrier_on_the_curves_eV": {"HSE06": "over 2.5", "DD-r²SCAN": "over 2.5", "HISS": "over 2.5", "r²SCAN": "over 2.5"}, "Marcus's_barrier_eV": {"HSE06": "over 2.5", "DD-r²SCAN": "over 2.5", "HISS": "over 2.5", "r²SCAN": "over 2.5"}, "emitted_light_eV": {"HSE06": 3.53, "DD-r²SCAN": 3.97, "HISS": 4.02, "r²SCAN": 2.91}, "its_width_at_0_K_eV": {"HSE06": 0.49, "DD-r²SCAN": 0.51, "HISS": 0.5, "r²SCAN": 0.51}, "absorbed_light_that_frees_the_carrier_eV": {"HSE06": 5.03, "DD-r²SCAN": 5.63, "HISS": 5.63, "r²SCAN": 4.49}, "doubts_on_the_cross_section": "In HSE06 the capture releases over three times its relaxation energy, where one vibration gives far too little, and other routes usually take over.", "direct_multiphonon_cross_section_at_300_K_cm²": {"HSE06": "under 1e-24", "DD-r²SCAN": "under 1e-24", "HISS": "under 1e-24", "r²SCAN": "under 1e-24"}, "in_HSE06": {"coupling_eV_per_u½Å": 0.014, "coupling_taken_at": "Hf_Al–Si_Al(+2)", "Sommerfeld_factor_at_300_K": 0.0011}}, "agreement_between_methods": {"the_level_lies": {"in the gap's upper half": "HSE06, DD-r²SCAN, HISS and r²SCAN"}, "the_lower_barrier_on_the_curves_is": {"the electron's": "HSE06, DD-r²SCAN, HISS and r²SCAN"}, "the_electron's_capture_is": {"inverted": "HSE06, DD-r²SCAN, HISS and r²SCAN"}, "the_hole's_capture_is": {"inverted": "HSE06, DD-r²SCAN, HISS and r²SCAN"}, "range_of_λ_among_the_hybrids_as_percent_of_its_mean": 10}, "atoms_in_HSE06": {"orbital_that_takes_the_carrier": "By Löwdin's projections at x = 0.5 and one k-point, which can make like atoms differ, it has 63% on Hf1 (mostly d), and 3% on the half of the atoms that is furthest from the defect.", "bonds_and_near_distances_that_change_most_Å_from_+2_to_+1": ["N8–Hf1 2.879 → 2.762", "N7–Hf1 2.038 → 2.154", "N5–Hf1 2.008 → 2.072", "N2–Hf1 2.067 → 2.127", "N2–Si1 1.773 → 1.728", "N6–Al1 1.900 → 1.858"], "columns": "atom | place at x = 0, in Å from the defect's middle | move to x = 1, in Å | moments at x = 0 and 1, in μB | Bader charges likewise", "nearest_atoms": ["Hf1 | -0.80 1.38 -0.05 | 0.02 0.06 -0.12 | 0.00 0.49 | 2.40 2.04", "Si1 | 0.80 -1.38 0.05 | 0.01 -0.03 0.03 | 0.00 0.02 | 3.13 3.13", "N1 | 2.24 -2.20 -0.51 | 0.01 -0.04 0.01 | 0.00 0.00 | -2.46 -2.46", "N2 | 0.89 0.29 -0.56 | 0.04 -0.07 0.03 | 0.00 0.04 | -2.29 -2.37", "N3 | -0.70 -2.15 -0.51 | 0.00 -0.02 0.01 | 0.00 0.00 | -2.46 -2.46", "N4 | 0.76 -1.32 1.83 | 0.00 -0.02 0.03 | 0.00 0.00 | -2.46 -2.46", "N5 | -2.47 0.41 -0.59 | -0.03 -0.03 -0.03 | 0.00 0.03 | -2.26 -2.32", "N6 | -0.81 3.31 -0.59 | -0.03 0.10 0.01 | 0.00 0.02 | -2.26 -2.32", "N7 | -0.80 1.37 1.99 | 0.03 0.01 0.00 | 0.00 0.03 | -2.27 -2.35", "N8 | -0.79 1.37 -2.93 | -0.03 -0.01 0.00 | 0.00 0.03 | -2.47 -2.50", "Al1 | -2.40 4.13 0.05 | -0.02 0.01 0.02 | 0.00 0.01 | 2.48 2.48"]}, "curves_in_HSE06": {"columns": "x | Q in u½Å | the cell's energy in eV above its own minimum, of Hf_Al–Si_Al(+2) | of Hf_Al–Si_Al(+1). Brackets mark a point that the curve leaves out, as one charge's electrons are changing their state there or before it, and a dash one that wasn't obtained.", "points": ["-2.02 | -4.19 | 2.609 | –", "-1.49 | -3.10 | 1.407 | –", "-0.99 | -2.05 | 0.605 | –", "-0.48 | -1.00 | 0.143 | (0.983)", "0.00 | 0.00 | 0.000 | 0.506", "0.25 | 0.52 | 0.038 | 0.293", "0.50 | 1.04 | 0.150 | 0.133", "0.75 | 1.56 | 0.337 | 0.034", "1.00 | 2.08 | 0.597 | 0.000", "1.51 | 3.14 | 1.352 | 0.146", "2.03 | 4.23 | 2.428 | 0.606", "2.56 | 5.33 | 3.827 | 1.405", "3.11 | 6.47 | 5.613 | 2.604"]}, "host_crystal": {"primitive_cell_Å": ["3.1071 0.0000 0.0000", "-1.5536 2.6908 0.0000", "0.0000 0.0000 4.9789"], "supercell_matrix": [[-4, 0, 0], [1, -2, 2], [2, 5, 0]], "nearest_image_Å": 12.4, "means_over_directions_in_r²SCAN": {"optical_permittivity": 4.24, "static_permittivity": 8.23, "mean_longitudinal_optical_phonon_meV": 113}, "masses_of_one_band_and_valley_in_HSE06": {"electron": {"density_of_states": 0.3, "harmonic_mean": 0.3}, "hole": {"density_of_states": 1.6, "harmonic_mean": 0.64}}}, "notes_on_the_results": {"notes_with_values_in_HSE06_unless_they_name_another_method": ["In the search for starts this pair at +2 lay above its separated parts at every Fermi level, so there it isn't bound, and would last only while they can't move."]}, "run_times": ["HSE06 relaxation and search for lower electronic states in our DFT code, 3 runs (160 atoms): 17 to 26 s each on one H100.", "HSE06 in our DFT code: both charges' relaxations, the points of both curves, and the searches for lower electronic states (160 atoms): 155 s on one H100.", "HSE06 relaxation of the perfect supercell, and band edges in the primitive cell, in our DFT code (160 atoms): 16 s on one H200.", "HSE06 electron–phonon couplings with the band edges in our DFT code (160 atoms): 97 s on one H100.", "DD-r²SCAN in our DFT code: both charges' relaxations, the points of both curves, and the searches for lower electronic states (160 atoms): 166 s on one H100.", "DD-r²SCAN relaxation of the perfect supercell, and band edges in the primitive cell, in our DFT code (160 atoms): 17 s on one H200.", "HISS in our DFT code: both charges' relaxations, the points of both curves, and the searches for lower electronic states (160 atoms): 324 s on one H100.", "HISS relaxation of the perfect supercell, and band edges in the primitive cell, in our DFT code (160 atoms): 34 s on one H200.", "r²SCAN in our DFT code: both charges' relaxations, the points of both curves, and the searches for lower electronic states (160 atoms): 436 s on 32 vCPUs (Intel Xeon 6975P-C).", "r²SCAN relaxation of the perfect supercell, and band edges in the primitive cell, in our DFT code (160 atoms): 12 s on one H200."]}